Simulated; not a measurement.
{"formula": "Mo3PtN", "space_group": "Pm-3m", "property": "electric field gradients and quadrupole couplings", "method": {"name": "r²SCAN", "program": "dft", "known_error": "In our tests on 74 crystals, 83 quadrupole couplings of various elements lay typically 10% from the measured ones, and within 25% four times in five, though small ones can be far off."}, "notes": ["The gradients are for atoms at rest. Vzz is the tensor's principal value of largest size. A coupling is the size of eQVzz/h, for the isotope's tabulated quadrupole moment Q (Stone, IAEA, INDC(NDS)-0833, 2021).", "Spin–orbit coupling is left out, which can move the gradients at and beside Pt. In our tests it moved some heavy elements' by next to nothing, and Bi's in Bi₂Se₃ by over half."], "values": {"sites": {"Mo": {"Vzz_1e21_V_per_m2": -10.0, "asymmetry": 0.0, "Vzz_axis": "along ⟨100⟩ (towards a neighbouring N)", "isotope": "95Mo", "quadrupole_coupling_size_MHz": 5.32, "highest_NQR_line_MHz": 1.6}, "Pt": {"Vzz_1e21_V_per_m2": 0.0}, "N": {"Vzz_1e21_V_per_m2": 0.0}}}, "structure": {"cell": {"a": 4.079}, "sites": [["Mo", "3c", 0, 0.5, 0.5], ["Pt", "1a", 0, 0, 0], ["N", "1b", 0.5, 0.5, 0.5]], "relaxed_in": "r²SCAN", "starting_structure": "a calculated one from the Open Quantum Materials Database"}, "ground_state": {"method": "r²SCAN", "program": "dft", "energy_above_hull_meV_per_atom": 65, "magnetic_order": "none"}, "notes_on_the_results": {"notes": ["Among the atoms of Mo, Vzz lies along 3 different directions.", "By Löwdin's projections, Mo's d orbitals hold 5.15 electrons, and dxy + dx²−y² − (dxz + dyz)/2 − dz² is +0.23, with z along the axis of Vzz. These counts move charge from anions to cations, so they compare only between sites with like neighbours, and to about 0.03 electron. A positive imbalance makes Vzz more positive, but uneven p orbitals, which aren't counted, often outweigh it."]}, "run_times": {"this_property": ["r²SCAN single point with electric field gradients, 2 runs (5 atoms): 8 s (2,916 k-points) and 11 s (5,488 k-points) on 4 vCPUs (AMD EPYC).", "r²SCAN single point (5 atoms, 1,372 k-points): 3 s on 4 vCPUs (AMD EPYC).", "Together these used 88 vCPU-seconds."]}}